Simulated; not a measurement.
{"formula": "LaAg", "space_group": "Pm-3m", "property": "relaxed structure and ground state", "method": {"name": "optB88-vdW", "program": "VASP 6.6.1", "in_general": "The crystal is relaxed with density functional theory in VASP, a plane-wave PAW code, using optB88-vdW, a nonlocal van der Waals functional, with spin. DFT starts from a learned potential's guess (PET-MAD or PET-OMat) where that lies near the starting structure, and from the starting structure too where the guess goes far. A few collinear magnetic orders are tried wherever a moment survives, and the relaxation keeps the starting symmetry unless such an order lowers it. All this is at 0 K, for perfectly ordered crystals, without zero-point energy, spin–orbit coupling or a Hubbard U. VASP gives the energies, forces and stresses, and our own optimiser moves the atoms and the cell, with the stress corrected for the finite cutoff."}, "structure": {"cell": {"a": 3.808}, "sites": [["La", "1a", 0, 0, 0], ["Ag", "1b", 0.5, 0.5, 0.5]], "relaxed_in": "optB88-vdW", "starting_structure": "a calculated one from the Materials Project", "before_relaxation": {"space_group": "Pm-3m", "cell": {"a": 3.811}, "sites": [["La", "1a", 0, 0, 0], ["Ag", "1b", 0.5, 0.5, 0.5]]}}, "values": {"volume_Å3_per_atom": 27.61, "density_g_per_cm3": 7.42, "formation_energy_eV_per_atom": -0.305, "band_gap_eV": 0.0, "magnetic_order": "none"}, "notes_on_the_results": {"notes": ["Relaxed LaAg: space group Pm-3m, 2 atoms in the primitive cell, 27.61 Å³ per atom, 7.42 g/cm³", "Neighbours: La has 8 Ag at 3.30 Å and 6 La at 3.81 Å. Ag has 8 La at 3.30 Å [cube]. The shortest Ag–Ag distance is 3.81 Å.", "Formation energy: −0.305 eV per atom, from double hcp La (space group P6_3/mmc) and fcc Ag (space group Fm-3m).", "Magnetism: no moments. No lower state came from starting with parallel spins.", "Band gap (optB88-vdW): none, so it is a metal. The density of states at the Fermi level, averaged over about 0.1 eV, is 1.00 per eV per atom."]}, "run_times": {"this_calculation": ["The learned potential PET-MAD, first guess at the structure, which DFT may not use (2 atoms): 10 s on 4 vCPUs (AMD EPYC).", "VASP, optB88-vdW single point, 3 runs (2 atoms, light settings): from 16 s (686 k-points) to 26 s (686 k-points, spin-polarised) on 16 vCPUs (AMD EPYC), summing to 68 s.", "The learned potential PET-OMat, finite-difference Hessian to precondition DFT's relaxation, 2 runs (2 atoms): 9 to 12 s each on 4 vCPUs (Intel Xeon).", "VASP, optB88-vdW relaxation, 2 runs (2 atoms): 46 s (864 k-points, 2 steps) and 78 s (2,048 k-points, 3 steps) on 16 vCPUs.", "VASP, optB88-vdW single point with band energies (2 atoms, 864 k-points, bands at 85 k-points): 39 s on 16 vCPUs (Intel Xeon).", "Together these used 64 vCPU-minutes."]}}